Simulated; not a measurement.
{"formula": "SrLa8Co4", "space_group": "I4/m", "property": "relaxed structure and formation energy", "method": {"name": "r²SCAN", "program": "dft", "known_error": "On alloys and other crystals with few anions or none in our tests, it missed measured formation enthalpies by 0.05 eV per atom and volumes by 1.5% on average. Its competing phases and elements may have used any of our builds. Put on one zero, their energies agreed within 0.13 meV per atom in nine of ten, but about one magnetic run in fifty ended in another state."}, "notes": ["A learned potential took the relaxation's first steps, and DFT finished it. No distortion of lower symmetry was looked for, except any that an order of spins or orbitals brings, so the crystal may be unstable against one.", "The hull is built from a list of measured and predicted phases of these elements, in the same method. Most of those were relaxed by a learned potential and then loosely by DFT, which in a few left the potential's cell as it was.", "In our tests the cohesive energies of 22 transition metals missed by 0.4 eV per atom on average, and a compound carries its elements' errors in proportion.", "The states at the Fermi level are averaged over about 0.1 eV.", "A label such as La1 counts that element's sites, in the structure's order.", "Our list of phases has no other structure of this formula, so none was compared.", "r²SCAN puts the magnetic metals Cr, Fe and Co too low in energy beside many of their compounds, so one that has been made can seem unstable, most of all where that element is among its competing phases. In our tests, the formation energies of CoSb, Co₂P, Zr₂Co, HfCo₂, FeGe, FeSi and Cr₃Si lay about 0.1 to 0.2 eV per atom above measured ones, but those of Pt's alloys with Cr or Fe (CrPt₃, FePt, FePt₃ and Fe₃Pt) lay about as far below."], "structure": {"cell": {"a": 13.932, "c": 4.272}, "sites": [["Sr", "2a", 0, 0, 0], ["La", "8h", 0.0423, 0.3361, 0], ["La", "8h", 0.3003, 0.349, 0], ["Co", "8h", 0.1476, 0.6702, 0]], "relaxed_in": "r²SCAN", "before_relaxation": {"source": "a calculated one from the Alexandria database", "space_group": "I4/m", "cell": {"a": 14.166, "c": 4.171}, "sites": [["Sr", "2a", 0, 0, 0], ["La", "8h", 0.0437, 0.3359, 0], ["La", "8h", 0.3029, 0.3488, 0], ["Co", "8h", 0.1504, 0.6724, 0]]}}, "values": {"formation_energy_eV_per_atom": 0.032, "energy_above_hull_meV_per_atom": 86, "cohesive_energy_eV_per_atom": 3.98, "band_gap_eV": 0.0, "states_at_fermi_level_per_eV_per_atom": 0.87, "unenhanced_sommerfeld_coefficient_mJ_per_K2_per_mol_of_atoms": 2.06, "density_g_per_cm3": 5.75, "volume_Å3_per_atom": 31.89, "magnetic_order": "none", "dimensions_of_bonding": 3, "is_polar": false, "nearest_neighbours_Å": {"La–Co": 2.65, "Sr–La": 4.09}, "neighbours": {"Sr": "12 La (8 at 4.09 and 4 at 4.72 Å) and 2 Sr at 4.27 Å", "La1": "3 Co (1 at 2.65 and 2 at 2.79 Å), 11 La at 3.60 to 4.27 Å and 1 Sr at 4.72 Å", "La2": "3 Co (2 at 2.80 and 1 at 2.84 Å), 7 La at 3.60 to 4.00 Å and 2 Sr at 4.09 Å", "Co": "6 La at 2.65 to 2.84 Å [octahedron, angles 80 to 100°]"}, "lowest_mixture_of_other_formulas": [{"formula": "La4Co", "space_group": "I4_1/amd", "share_of_atoms": 0.513, "formation_energy_eV_per_atom": -0.05, "structure_is_from": "Alexandria"}, {"formula": "LaCo", "space_group": "P6_3/mmc", "share_of_atoms": 0.41, "formation_energy_eV_per_atom": -0.07, "structure_is_from": "our own calculations"}, {"formula": "Sr", "share_of_atoms": 0.077}], "energy_above_that_mixture_meV_per_atom": 86}, "notes_on_the_results": {"notes": ["The formation energy is relative to fcc Sr (ferromagnetic in r²SCAN, unlike the real metal; the moments lower that metal by about 8 meV per Sr atom), double hcp La and ferromagnetic fcc Co (lower in r²SCAN than its usual form).", "The relaxed crystal is itself among the listed phases, one from Alexandria.", "No lower state came from starting with parallel spins. The first, coarse run had moments, which died in the relaxation."]}, "run_times": {"relaxation_and_ground_state": ["The learned potential PET-OMat, first guess at the structure, which DFT may not use (13 atoms): 9 s on 4 vCPUs (AMD EPYC).", "r²SCAN single point, 2 runs (13 atoms): 23 s (135 k-points, light settings) and 30 s (24 k-points, spin-polarised) on 4 vCPUs (AMD EPYC).", "r²SCAN single point, 3 runs (13 atoms): from 20 s (324 k-points) to 26 s (135 k-points, spin-polarised, light settings) on 16 vCPUs (AMD EPYC), summing to 68 s.", "r²SCAN relaxation, 2 runs (13 atoms, 96 k-points, spin-polarised, 9 steps): 75 to 98 s each on 16 vCPUs (AMD EPYC).", "r²SCAN single point with band energies (13 atoms, 135 k-points, bands at 114 k-points): 38 s on 16 vCPUs (AMD EPYC).", "Together these used 79 vCPU-minutes."]}}